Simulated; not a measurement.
{"formula": "W", "space_group": "Im-3m", "property": "relaxed structure and ground state", "method": {"name": "SCAN", "program": "VASP 6.6.1", "in_general": "The crystal is relaxed with density functional theory in VASP, a plane-wave PAW code, using SCAN, a meta-GGA functional, with spin. DFT starts from a learned potential's guess (PET-MAD or PET-OMat) where that lies near the starting structure, and from the starting structure too where the guess goes far. A few collinear magnetic orders are tried wherever a moment survives, and the relaxation keeps the starting symmetry unless such an order lowers it. All this is at 0 K, for perfectly ordered crystals, without zero-point energy, spin–orbit coupling, a Hubbard U or long-range dispersion forces. VASP gives the energies, forces and stresses, and our own optimiser moves the atoms and the cell, with the stress corrected for the finite cutoff."}, "values": {"volume_Å3_per_atom": 15.62, "density_g_per_cm3": 19.55, "formation_energy_eV_per_atom": 0.0, "band_gap_eV": 0.0, "magnetic_order": "none"}, "structure": {"cell": {"a": 3.149}, "sites": [["W", "2a", 0, 0, 0]], "relaxed_in": "SCAN", "starting_structure": "a measured one from the Crystallography Open Database", "before_relaxation": {"space_group": "Im-3m", "cell": {"a": 3.165}, "sites": [["W", "2a", 0, 0, 0]]}}, "measured": ["Measured at 298 K: a = 3.165 Å (Dubrovinsky and Saxena, Physics and Chemistry of Minerals, 1997; COD 9006486). The relaxed volume is 1.5% smaller."], "notes_on_the_results": {"notes": ["Relaxed W: space group Im-3m, 1 atom in the primitive cell, 15.62 Å³ per atom, 19.55 g/cm³", "Neighbours: W has 14 W (8 at 2.73 and 6 at 3.15 Å).", "Formation energy: 0.000 eV per atom, from bcc W (space group Im-3m).", "Magnetism: no moments. No lower state came from starting with parallel spins.", "Band gap (SCAN): none, so it is a metal. The density of states at the Fermi level, averaged over about 0.1 eV, is 0.41 per eV per atom."]}, "run_times": {"this_calculation": ["VASP, SCAN single point, 3 runs (1 atom, light settings): from 21 s (14×14×14 k-mesh) to 49 s (14×14×14 k-mesh, spin-polarised) on 4 vCPUs (Intel Xeon), summing to 1.8 min.", "The learned potential PET-OMat, finite-difference Hessian to precondition DFT's relaxation, 2 runs (1 atom): 6 to 9 s each on 4 vCPUs (AMD EPYC).", "VASP, SCAN relaxation, 2 runs (1 atom): 34 s (15×15×15 k-mesh, 2 steps) and 80 s (20×20×20 k-mesh, 3 steps) on 4 vCPUs (Intel Xeon).", "VASP, SCAN single point with band energies (1 atom, 14×14×14 k-mesh, bands at 232 k-points): 35 s on 4 vCPUs (Intel Xeon).", "Together these used 18 vCPU-minutes."]}}